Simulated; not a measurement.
{"formula": "KNaWCl6", "space_group": "P-31c", "property": "magnetic ordering temperature, exchange couplings and magnons", "method": {"name": "r²SCAN+U+rVV10 (U = 3 eV on W) fit to collinear orders' energies, with a classical Monte Carlo", "program": "The DFT code and UppASD 6.0.2", "known_error": "On oxides and fluorides with a U it was mostly too low, and came within a quarter of the measured ordering temperature for 7 of 9 in our first test but only 1 of 11 in a second, where it gave 0.1 to 2 times the measured one, and it was far too high for a ferromagnetic iodide."}, "notes": ["These values belong to the calculated collinear order, which may well not be the real one, and another order would have others.", "The couplings are from the energies of collinear orders, with the relaxed crystal held. 9 runs were made, in cells of up to 36 atoms. The k-meshes have 8 to 32 points.", "The model leaves out anisotropy, which can hold a collinear order against a small gain.", "The Curie–Weiss temperature is much rougher than an ordering temperature, and can have the wrong sign where couplings compete.", "A coupling's neighbours are the number of such pairs that an atom of its first site has, on average.", "With the same couplings, quantum spins S would have mean-field and Curie–Weiss temperatures (S + 1)/S times as large as these classical ones.", "With a U the couplings and magnons may still be too strong. Classical spins order too low, which can hide that in the temperature.", "The values leave out spin–orbit coupling.", "The remaining notes are on the crystal's structure and ground state.", "The magnetic orders were compared without spin–orbit coupling, which is strong on W, and can change which is lowest.", "r²SCAN+U+rVV10 can choose the wrong magnetic order, or give one to a crystal that really has none."], "caution": "Some of these results are doubtful; see the notes after them.", "values": {"curie_temperature_K": null, "mean_field_temperature_K": null, "curie_weiss_temperature_K": -0.17, "model_keeps_the_order": false, "magnon_bandwidth_meV": null, "mean_spins_with_what_they_induce_μB": {"W": 2.0}, "chief_couplings": [{"pair": "W–W", "distance_Å": 6.82, "neighbours": 6, "J_meV": -0.08}, {"pair": "W–W", "distance_Å": 7.45, "neighbours": 6, "J_meV": 0.08}]}, "structure": {"cell": {"a": 6.817, "c": 12.649}, "sites": [["K", "2b", 0, 0, 0], ["Na", "2c", "1/3", "2/3", 0.25], ["W", "2d", "2/3", "1/3", 0.25], ["Cl", "12i", 0.0407, 0.3858, 0.6398]], "relaxed_in": "r²SCAN+U+rVV10 (U = 3 eV on W)", "starting_structure": "a calculated one from the Alexandria database"}, "ground_state": {"method": "r²SCAN+U+rVV10", "program": "dft", "energy_above_hull_meV_per_atom": 38, "magnetic_order": "ferromagnetic", "kind_of_order_is_decided_in_this_method": false}, "notes_on_the_results": {"notes": ["They are fitted to E = −Σ J e·e over pairs of unit vectors, so a positive J favours parallel spins. There are 2 couplings, out to 7.4 Å, which take in those of longer bonds. The fit misses the energies by 0.02 meV per spin, where those energies span 0.67 meV per spin. So large a misfit could hide weak couplings that matter, so the results are rough. One of the orders lies 0.22 meV per spin below the calculated order.", "All of one atom's couplings add up to: W −0.04 meV.", "Cooled in UppASD, the model ends in a spiral or canted state, 0.18 meV per spin below this order. In that state the W–W pairs at 6.82 Å that are parallel in this order have a mean cosine of −0.36, and the W–W pairs at 7.45 Å that are parallel in this order have a mean cosine of +0.31.", "In a classical Monte Carlo (UppASD) the cooled state orders at 0.42 K, against 1.3 K in mean field. Since that state isn't the collinear order that was calculated, neither of its temperatures is given as a value. Many other orders have almost the same energy, and the order in which the simulated sample began may only be frozen in, so the Monte Carlo's figure is an upper bound.", "The remaining notes are on the crystal's structure and ground state.", "The magnetic order is undecided, since the lowest states are too close to rank with confidence.", "The gap depends on the order: in r²SCAN+U+rVV10 and on the same k-points, another state, with opposed spins and no net moment, has a gap that is 0.20 eV wider.", "The gap in r²SCAN+U+rVV10 may be too narrow, but a U on Mo or W can also open a gap in a crystal that is really a metal."]}, "run_times": {"this_property": ["r²SCAN+U+rVV10 single point, 2 runs (18 atoms, 32 k-points, spin-polarised): 26 to 32 s each on 4 vCPUs (Intel Xeon).", "r²SCAN+U+rVV10 single point, 7 runs (36 atoms, spin-polarised): from 13 s (16 k-points) to 23 s (8 k-points) on 16 vCPUs (Intel Xeon), summing to 2.3 min.", "UppASD, classical Heisenberg Monte Carlo temperature scan with the model's ground state (2 spins and 12 couplings per cell, supercells of some thousands of spins): 34 s on 16 vCPUs (AMD EPYC).", "Together these used 50 vCPU-minutes."]}}